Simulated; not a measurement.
{"formula": "Sc2CrRh9", "space_group": "P4/mmm", "property": "orbital make-up of the electronic states", "method": {"name": "r²SCAN, with Löwdin's projections of the states", "program": "our DFT code", "known_error": "In our tests on 61 crystals, our DFT code and VASP agreed within 0.05 eV on a centre and 1 point on a share nine times in ten, but another choice of orbitals often changes a share by 10 to 60% of itself, and typically moves a centre by 0.1 eV, or by 0.3 for an early metal's d and 0.7 for a metal's p."}, "notes": ["Our DFT code projects the states on free atoms' orbitals, made orthogonal by Löwdin's method, and our own script averages over energy, so counts and shares are approximate.", "A shell's centre is the mean energy of the middle 80% of its filled states, over all its element's atoms, and its marks are the means around their 10% and 90% points. Its count includes its share of the bonds, so a formally empty shell has one too.", "Energies are from the Fermi level, and states are counted down to −12 eV, or −17 for Sc 3d and Cr 3d. A shell may have gaps between its marks, so its centre is a mean and needn't be a level. Weight in a distant band can pull a mark far out, and the centre too.", "Densities of states are of both spins, and are converged to about 5%, except beside narrow peaks and in dips. Those at the Fermi level are averaged over about 0.1 eV, so beside a steep edge they take in its tail.", "The rest of the states lies in shells that aren't named, such as most elements' outer s, or in no orbital, as between the atoms. Most metals' empty p shells aren't projected on, so their neighbours' counts and shares take in part of that weight.", "The d shell of Sc is wide enough to take in part of the neighbours' states, so its weight in the filled states and at the Fermi level can be too high.", "The remaining notes are on the crystal's structure and ground state.", "r²SCAN puts the magnetic metals Cr, Fe and Co too low in energy beside many of their compounds, so one that has been made can seem unstable, most of all where that element is among its competing phases.", "r²SCAN can give a metal moments that are too large, or that the real one lacks, and can choose the wrong order."], "structure": {"cell": {"a": 3.852, "c": 11.632}, "sites": [["Sc", "2g", 0, 0, 0.3328], ["Cr", "1a", 0, 0, 0], ["Rh", "1c", 0.5, 0.5, 0], ["Rh", "2e", 0, 0.5, 0.5], ["Rh", "2h", 0.5, 0.5, 0.3293], ["Rh", "4i", 0, 0.5, 0.1569]], "relaxed_in": "r²SCAN", "starting_structure": "a calculated one from the Alexandria database"}, "values": {"filled_shells": {"Sc 3d": {"electrons_per_atom": 1.8, "centre_eV": -2.53, "lower_mark_eV": -4.6, "upper_mark_eV": -0.6}, "Cr 3d": {"electrons_per_atom": 4.9, "centre_eV": -2.38, "lower_mark_eV": -4.8, "upper_mark_eV": -0.5}, "Rh 4d": {"electrons_per_atom": 8.3, "centre_eV": -2.68, "lower_mark_eV": -4.7, "upper_mark_eV": -0.7}}, "states_at_the_fermi_level_per_eV_per_atom": 0.86, "mean_states_per_eV_per_atom_in_ranges_from_the_fermi_level": {"−1.5 to 0 eV": 1.34, "−0.3 to 0 eV": 0.96, "0 to 0.3 eV": 0.76, "0 to 1.5 eV": 0.72}, "shares_at_the_fermi_level_percent": {"Rh 4d": 72, "Cr 3d": 9, "Sc 3d": 7, "the rest": 12}, "states_at_the_fermi_level_per_eV_per_atom_of_its_element": {"Sc 3d": 0.34, "Cr 3d": 0.97, "Rh 4d": 0.82}}, "ground_state": {"method": "r²SCAN", "program": "our DFT code", "energy_above_hull_meV_per_atom": 8, "magnetic_order": "antiferromagnetic"}, "notes_on_the_results": {"notes": ["Within 1.5 eV of the Fermi level the density of states, per eV and atom and averaged over about 0.1 eV, is highest (1.95) at −1.05 eV. Within 1.5 eV of the Fermi level it is lowest (0.13) at the upper end of that range."]}, "run_times": {"this_property": ["Our DFT code, r²SCAN single point with density of states (24 atoms, 147 k-points, 864-point k-mesh for the density of states, spin-polarised): 76 s on 16 vCPUs (AMD EPYC)."]}}